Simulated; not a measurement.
{"formula": "MgRh5Zn4", "space_group": "P4/mmm", "property": "plasma frequency and Fermi velocity", "method": {"name": "r²SCAN", "program": "The DFT code and BoltzTraP2 26.3.1", "known_error": "In our tests on 28 metals, its plasma frequencies missed the measured ones by 13% in the median and were mostly too high, most of all in the magnets Fe and FeSn, at 1.7 and 2.6 times the measured."}, "notes": ["BoltzTraP2 interpolated the bands from 952 irreducible k-points. The sums over the Fermi surface are at 300 K, without spin–orbit coupling. The plasma frequency is Drude's, unscreened. All electrons are taken to have one mean free path λ, which isn't calculated. Correlations that make electrons heavier are left out."], "values": {"plasma_frequency_eV": 6.72, "rms_fermi_velocity_1e5_m_per_s": 7.14, "resistivity_times_mean_free_path_1e-16_ohm_m2": 8.0, "lowest_plasma_frequency_eV": 5.81, "highest_plasma_frequency_eV": 7.13, "resistivity_times_mean_free_path_along_best_axis_1e-16_ohm_m2": 7.05, "resistivity_times_mean_free_path_along_worst_axis_1e-16_ohm_m2": 11.0}, "structure": {"cell": {"a": 3.009, "c": 15.001}, "sites": [["Mg", "1a", 0, 0, 0], ["Rh", "1d", 0.5, 0.5, 0.5], ["Rh", "2h", 0.5, 0.5, 0.1072], ["Rh", "2h", 0.5, 0.5, 0.3029], ["Zn", "2g", 0, 0, 0.2043], ["Zn", "2g", 0, 0, 0.4015]], "relaxed_in": "r²SCAN", "starting_structure": "a calculated one from the Alexandria database"}, "ground_state": {"method": "r²SCAN", "program": "dft", "energy_above_hull_meV_per_atom": 5, "magnetic_order": "none"}, "notes_on_the_results": {"notes": ["The plasma frequency is 7.13 eV in the ab plane and 5.81 along c, with a root mean square of 6.72. On their own k-mesh, these sums have 0.46 states per eV and atom at the Fermi level.", "The resistivity times λ is 7.05 × 10⁻¹⁶ Ω m² in the ab plane and 11.0 along c, with a harmonic mean of 8.00."]}, "run_times": {"this_property": ["r²SCAN single point with band energies (10 atoms, 324 k-points, bands at 70 k-points): 13 s on 4 vCPUs (AMD EPYC).", "r²SCAN single point with band energies, 6 runs (10 atoms, 324 k-points): from 8 s (bands at 156 k-points) to 18 s (bands at 952 k-points) on 16 vCPUs (AMD EPYC), summing to 85 s.", "BoltzTraP2, band interpolation and Boltzmann transport, 4 runs (10 atoms, 12 bands): from 16 s (70 irreducible k-points) to 25 s (952 irreducible k-points) on 4 vCPUs (AMD EPYC), summing to 78 s.", "Together these used 29 vCPU-minutes."]}}